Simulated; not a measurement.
{"formula": "Zn2BeWN4", "space_group": "Pmn2_1", "property": "spin–orbit splittings at the band edges", "method": {"name": "r²SCAN with spin–orbit coupling", "program": "dft", "known_error": "In our tests on 11 semiconductors with no atom heavier than tellurium, r²SCAN's split-off energies were typically 5% under the measured ones (in Carrier and Wei, arXiv:cond-mat/0403409), while its gaps are usually too narrow, and its spin splittings have had only one test against measurement (Sakano et al., arXiv:1205.3005)."}, "notes": ["The bands, and so the gap, were made self-consistent with spin–orbit coupling, with no atom moved.", "Coordinates of k are in the reciprocal axes of the conventional cell.", "The remaining notes are on the crystal's structure and ground state.", "The gap in r²SCAN is typically 20 to 30% too narrow, by our tests."], "values": {"r²SCAN_gap_without_the_coupling_eV": 3.09, "r²SCAN_gap_with_the_coupling_eV": 3.02, "valence_top_at": "near k = (0, 0.33, 0)", "conduction_bottom_at": "zone-boundary point k = (0.5, 0, 0.5)", "valence_spin_splitting_meV": 3, "conduction_spin_splitting_meV": 0, "conduction_spin_splitting_coefficient_α_eV_Å": "under 0.05"}, "structure": {"cell": {"a": 6.227, "b": 5.519, "c": 5.113}, "sites": [["Zn", "4b", 0.2491, 0.1674, 0], ["Be", "2a", 0, 0.6695, 0], ["W", "2a", 0, 0.3429, 0.5023], ["N", "2a", 0, 0.3729, 0.1408], ["N", "2a", 0, 0.648, 0.6539], ["N", "4b", 0.2435, 0.8159, 0.1016]], "relaxed_in": "r²SCAN", "starting_structure": "a calculated one from the Alexandria database"}, "ground_state": {"method": "r²SCAN", "program": "dft", "energy_above_hull_meV_per_atom": 23, "magnetic_order": "none"}, "notes_on_the_results": {"notes": ["Without the coupling, neither edge is a threefold level that lies clear of the other bands, so no split-off energy is given.", "Spins at the valence edge: the band's two branches lie 3.5 meV apart. The edge lies 0.190 Å⁻¹ from the zone-boundary point k = (0, 0.5, 0), where time reversal makes them meet, and 121 meV higher than the band there. That is more than the splitting, so the edge has been moved by something else, and no linear coefficient describes it.", "Spins at the conduction edge: the band's two branches lie within 1 meV of each other. Near the zone-boundary point k = (0.5, 0, 0.5) they have no splitting that is linear in k, or one with a coefficient under 0.05 eV Å. The fit gives about 0.046, which is too small to be resolved here."]}, "run_times": {"this_property": ["r²SCAN+SOC single point with band energies (16 atoms, 54 k-points, with a search for the band edges over many further k-points): 58 s on 16 vCPUs (Intel Xeon)."]}}